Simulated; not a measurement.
{"formula": "Be2C", "space_group": "Fm-3m", "property": "relaxed structure and ground state", "method": {"name": "rev-vdW-DF2", "program": "VASP 6.6.1", "in_general": "The crystal is relaxed with density functional theory in VASP, a plane-wave PAW code, using rev-vdW-DF2, a nonlocal van der Waals functional, with spin. DFT starts from a learned potential's guess (PET-MAD or PET-OMat) where that lies near the starting structure, and from the starting structure too where the guess goes far. A few collinear magnetic orders are tried wherever a moment survives, and the relaxation keeps the starting symmetry unless such an order lowers it. All this is at 0 K, for perfectly ordered crystals, without zero-point energy, spin–orbit coupling or a Hubbard U. VASP gives the energies, forces and stresses, and our own optimiser moves the atoms and the cell, with the stress corrected for the finite cutoff."}, "values": {"volume_Å3_per_atom": 6.72, "density_g_per_cm3": 2.47, "formation_energy_eV_per_atom": -0.298, "band_gap_eV": 1.25, "least_direct_gap_eV": 4.16, "magnetic_order": "none"}, "structure": {"cell": {"a": 4.32}, "sites": [["Be", "8c", 0.25, 0.25, 0.25], ["C", "4a", 0, 0, 0]], "relaxed_in": "rev-vdW-DF2", "starting_structure": "a measured one from the Crystallography Open Database", "before_relaxation": {"space_group": "Fm-3m", "cell": {"a": 4.33}, "sites": [["Be", "8c", 0.25, 0.25, 0.25], ["C", "4a", 0, 0, 0]]}}, "measured": ["Measured at an unlisted temperature: a = 4.330 Å (Wyckoff, Crystal Structures, volume 1, 1963; COD 9009053). The relaxed volume is 0.7% smaller."], "notes_on_the_results": {"notes": ["Relaxed Be₂C: space group Fm-3m, 3 atoms in the primitive cell, 6.72 Å³ per atom, 2.47 g/cm³", "Neighbours: Be has 4 C at 1.87 Å [BeC₄ tetrahedron]. C has 8 Be at 1.87 Å [CBe₈ cube]. The shortest Be–Be distance is 2.16 Å.", "Formation energy: −0.298 eV per atom, from hcp Be (space group P6_3/mmc) and graphite (space group P6_3/mmc).", "Magnetism: no moments survive from a start with parallel spins.", "Band gap (rev-vdW-DF2): 1.25 eV, indirect, from Γ to X. The least direct gap is 4.16 eV, at Γ."]}, "run_times": {"this_calculation": ["VASP, rev-vdW-DF2 single point, 2 runs (3 atoms): 9 s (10×10×10 k-mesh) and 10 s (6×6×6 k-mesh, spin-polarised, light settings) on 16 vCPUs (AMD EPYC).", "The learned potential PET-OMat, finite-difference Hessian to precondition DFT's relaxation (3 atoms): 10 s on 4 vCPUs (AMD EPYC).", "VASP, rev-vdW-DF2 relaxation (3 atoms, 6×6×6 k-mesh, 2 steps): 11 s on 16 vCPUs (AMD EPYC).", "VASP, rev-vdW-DF2 single point with band energies (3 atoms, 432 k-points, bands at 142 k-points): 16 s on 16 vCPUs (AMD EPYC).", "Together these used 13 vCPU-minutes."]}}